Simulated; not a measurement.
{"fragment": "NH2", "formula": "H2N", "covered_by": "O*, 6 in the cell, or 5.9 a nm²", "face": "Ru(0001)", "about": "Part of a network of reactions for the thermal atomic layer deposition of Ru on itself. The slab was cut from the crystal at rev-vdW-DF2's lattice (a = 2.711, c = 4.276 Å), and is 6.4 Å thick, with its lowest 50% of atoms held. In rev-vdW-DF2's tests of this slab with Cl, CO and an adatom, a finer k-mesh than the energies' moved an energy of adsorption by up to 0.01 eV (0.5%), a wider cell (where the site was the same) by 0.01 eV (0.6%), and more held layers by 0.07 eV (3.3%), where the percentages are of those energies' mean size.", "method": "Plane-wave PAW DFT in our DFT code. rev-vdW-DF2 made the structures and vibrations, from starts that learned potentials proposed, and r²SCAN+rVV10, optB88-vdW and RPBE are single points on those structures. optB88-vdW is close kin to rev-vdW-DF2, so their agreement shows little. RPBE has no dispersion, so it binds large fragments too weakly, to the slab and to each other. A star marks what is adsorbed. Energies are electronic, with no zero-point energy unless they say so. PET-MAD ran with D3 dispersion. The slab is Ru64, with its lowest 32 atoms held, in a cell of 1.02 nm² by 22.5 Å, with a dipole correction. Its k-mesh is 2×2 shifted for structures and 3×3 shifted for energies, which are extrapolated from a Gaussian smearing of 0.2 eV. Each energy had a search for lower electronic states. rev-vdW-DF2's also tested for a magnet, and the other methods have spin only where it found one. In a bond or a structure the slab's atoms are marked (s) and the layer's (l), and z is from the slab's highest atom under the layer alone. Atoms count as bonded within 1.22 times the sum of their covalent radii plus 0.1 Å, and hollows of different stacking aren't told apart. Wavenumbers are with the slab held still, so by the reduced mass the stretch of a bond to one of its atoms is too low, by up to about half where that atom is much the lighter. The layer is held still too, so the stretch of a heavy atom's bond to one of its light atoms can be several times too low. The layer's copies are spectators, and whatever the equation names is added to them. Every structure has that same count, which stay whole on the slab but are arranged anew, and its energy is taken against the layer alone, as its own search arranged it, which needn't be the lowest way. What is added can squeeze the spectators into the rest of a small cell, which can cost more than on a wide face at this coverage. Only a metal atom that is added, bare or in a complex, may bond to spectators, and not if one of its ligands is their like. Any other bond to one counts as another species, and so as another step. Whether such a layer would form, or last at a process's temperature, isn't tested here.", "the_layer_alone_in_rev-vdW-DF2": {"copies_by_their_bonds": {"O to 3 Ru": 6}}, "known_errors": ["Against 9 binding energies of H, O and small molecules on Ru, Rh and Ir, derived from measurements, the mean absolute error was 0.33 eV (29% of the mean size) in rev-vdW-DF2, 0.49 (43%) in r²SCAN+rVV10, 0.33 (29%) in optB88-vdW and 0.29 (25%) in RPBE. In rev-vdW-DF2, all of them were too strong. RPBE's error is mostly that of NH₃ and two alkanes, which it binds too weakly or not at all. In rev-vdW-DF2, 7 differences between them of over 0.2 eV (0.61 on average) were 25% off, and 100% had the right sign. So rev-vdW-DF2 missed our pass mark (0.2 eV and 25%, with differences under 50% off and 85% right in sign). Trends between faces are barely tested. No measured case had a halogen, a precursor or a large ligand, or was on Mo or a compound.", "That check is of clean faces. Among spectators only two values were checked, water's binding among O on Ru and CO's barrier to burning among O on Rh (with 0.44 of a layer, against the measured 0.5), and the mean absolute error was 0.18 eV (20% of the mean size) in rev-vdW-DF2, 0.33 (37%) in r²SCAN+rVV10, 0.18 (21%) in optB88-vdW and 0.27 (30%) in RPBE. These are too few for a pass.", "A lower arrangement may exist. A fragment that is no step's reactant has seldom had such a start.", "Of 161 random states and tops on covered faces, a search twice as long from another seed found one lower by over 0.1 eV for 29 (18%), by 1.12 eV at most, and only a higher one for 25. It found one for 1 of the 2 that had none.", "In 14 random cases with no spin in the narrower cells, VASP's r²SCAN+rVV10 gave the saddles' heights over their two ends within 0.008 eV of this program's on average (1.0% of their mean size), and 0.04 eV at worst."], "search": "The learned potential PET-MAD relaxed 56 starts, and then 32 changes to the lowest. Some were set aside, as it bonded to a spectator (1 start). Another learned potential relaxed the lowest again. DFT relaxed 5 of the proposed structures.", "reaction": "NH3(g) → NH2* + 0.5 H2(g)", "its_energy_eV": {"covered": {"rev-vdW-DF2": -0.51, "r²SCAN+rVV10": -0.49, "optB88-vdW": -0.49, "RPBE": 0.07, "range": "0.58 eV, 149% of their mean size (0.02 eV without RPBE)", "signs": "differ, but only by RPBE's"}, "clean": {"rev-vdW-DF2": -0.75, "r²SCAN+rVV10": -0.81, "optB88-vdW": -0.73, "RPBE": -0.18}}, "rise_from_the_clean_face_eV": {"rev-vdW-DF2": 0.23, "r²SCAN+rVV10": 0.32, "optB88-vdW": 0.25, "RPBE": 0.25, "range": "0.09 eV, 34% of their mean size (0.09 eV without RPBE)", "signs": "agree"}, "in_rev-vdW-DF2": {"bonded": "N to 2 Ru", "bonded_on_the_clean_face": "N to 2 Ru", "bonds_to_the_slab_Å": {"N1–Ru(s)": [2.12, 2.12]}, "own_bonds_Å": {"N1–H2": 1.03, "N1–H3": 1.02}, "bader_charge_e": -0.29, "bader_charges_e": {"N1": -1.05, "H2": 0.38, "H3": 0.38}, "work_function_eV": {"the_layer_alone": 5.8, "with_it": 5.42}, "wavenumbers_cm-1": "200 283 487 660 673 732 1508 3329 3418", "to_the_nearest_spectators_Å": ["H2–O(l) 2.94", "H2–O(l) 2.95", "H3–O(l) 3.16"], "structure_Å": "N1 0.00 0.00 1.61; H2 0.00 0.84 2.20; H3 0.00 -0.82 2.22; Ru(s) -1.28 0.03 -0.08; Ru(s) 1.26 0.02 -0.09; O(l) -1.36 3.24 1.20; O(l) 1.44 3.18 1.13; O(l) -0.09 -3.81 1.19"}, "run_times": ["a search for a fragment's layers with the learned potential PET-MAD (82 atoms): 707 s on 16 vCPUs (AMD EPYC).", "anneals by molecular dynamics, and relaxations with a learned potential, and not DFT (70 atoms): 83 s on one shared H100.", "relaxations with a learned potential, and not DFT, 2 runs (70 to 73 atoms): 1 s each on one shared H100.", "rev-vdW-DF2 relaxation of a slab in our DFT code, 9 runs (70 to 73 atoms): 28 to 59 s each on 16 vCPUs (AMD EPYC).", "rev-vdW-DF2 single point on a slab in our DFT code, with a search for lower electronic states, 3 runs (70 to 73 atoms): 16 to 219 s each on 16 vCPUs (AMD EPYC).", "a search for a fragment's poses with the learned potential PET-MAD (67 atoms): 60 s on 16 vCPUs (AMD EPYC).", "a search for a fragment's poses among spectators with the learned potential PET-MAD (73 atoms): 83 s on 16 vCPUs (AMD EPYC).", "r²SCAN+rVV10 single point on a slab in our DFT code, with a search for lower electronic states, 2 runs (70 to 73 atoms): 106 to 115 s each on 16 vCPUs (AMD EPYC).", "optB88-vdW single point on a slab in our DFT code, with a search for lower electronic states, 2 runs (70 to 73 atoms): 38 to 41 s each on 16 vCPUs (AMD EPYC).", "RPBE single point on a slab in our DFT code, with a search for lower electronic states, 2 runs (70 to 73 atoms): 28 to 32 s each on 16 vCPUs (AMD EPYC).", "rev-vdW-DF2 force constants of an adsorbate by finite differences in our DFT code (73 atoms): 211 s on 16 vCPUs (AMD EPYC)."]}